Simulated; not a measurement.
{"formula": "KZn13", "space_group": "Fm-3c", "property": "plasma frequency and Fermi velocity", "method": {"name": "r²SCAN", "program": "The DFT code and BoltzTraP2 26.3.1", "known_error": "In our tests on 28 metals, its plasma frequencies missed the measured ones by 13% in the median and were mostly too high, most of all in the magnets Fe and FeSn, at 1.7 and 2.6 times the measured."}, "notes": ["BoltzTraP2 interpolated the bands from 120 irreducible k-points. The sums over the Fermi surface are at 300 K, without spin–orbit coupling. The plasma frequency is Drude's, unscreened. All electrons are taken to have one mean free path λ, which isn't calculated. Correlations that make electrons heavier are left out."], "caution": "The crystal's structure or ground state is in some doubt; see the notes after the results.", "values": {"plasma_frequency_eV": 3.62, "rms_fermi_velocity_1e5_m_per_s": 8.18, "resistivity_times_mean_free_path_1e-16_ohm_m2": 31.3}, "structure": {"cell": {"a": 12.147}, "sites": [["K", "8a", 0.25, 0.25, 0.25], ["Zn", "8b", 0, 0, 0], ["Zn", "96i", 0, 0.1187, 0.18]], "relaxed_in": "r²SCAN", "starting_structure": "a measured one from the Crystallography Open Database"}, "ground_state": {"method": "r²SCAN", "program": "dft", "energy_above_hull_meV_per_atom": 0, "magnetic_order": "none"}, "notes_on_the_results": {"notes": ["On their own k-mesh, these sums have 0.12 states per eV and atom at the Fermi level.", "The remaining notes are on the crystal's structure and ground state.", "Its volume ends 6% smaller than in the measured structure from which it began, which is beyond the usual error."]}, "run_times": {"this_property": ["r²SCAN single point with band energies, 7 runs (28 atoms, 5×5×5 k-mesh): from 12 s (bands at 16 k-points) to 60 s (bands at 320 k-points) on 16 vCPUs (AMD EPYC), summing to 4.3 min.", "BoltzTraP2, band interpolation and Boltzmann transport, 4 runs (28 atoms, 6 bands): from 5 s (120 irreducible k-points) to 6 s (56 irreducible k-points) on 4 vCPUs (AMD EPYC), summing to 23 s.", "Together these used 70 vCPU-minutes."]}}